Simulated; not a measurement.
{"formula": "AgMnPdO4", "space_group": "Imma", "property": "dielectric response", "method": {"name": "r²SCAN+U (U = 1.7 eV on Mn) finite displacements for the vibrations and the Born charges, by forces and Berry phases, and HSE06 perturbation theory for the electronic permittivity, at 0 K, in its magnetic order", "program": "dft", "known_error": "In our tests of this method on magnetic insulators in which HSE06 gave a value, most of them with a U, the electronic permittivity was typically 5% from the measured one (12 crystals, whose mean errors reached 10%), and the static one typically 7% (15, many measured at room temperature, whose mean errors reached 21%)."}, "notes": ["Perturbation theory here doesn't take r²SCAN with spin, so the electronic permittivity is HSE06's, on the same structure.", "The indices and the reflectance, at normal incidence, hold well below the gap and above the vibrations, and the polarisability is by Clausius and Mossotti's relation. A single permittivity is a mean over directions, and the single index and the reflectance follow from the mean electronic permittivity. The principal indices are listed lowest first, and the birefringence is their spread.", "Tensors have x along a and y in the plane of a and b, and a Born tensor is that of the atom at its site's listed position, with a row for each direction of the field. An element's sites are numbered in the structure's order.", "The listed frequencies are harmonic, at Γ and transverse, with each degenerate set given once. Stability away from Γ wasn't calculated.", "The remaining notes are on the crystal's structure and ground state.", "In our tests on oxides, the gap in r²SCAN with a U missed measured ones by 0.5 eV on average, and was about as often too wide as too narrow.", "r²SCAN+U can choose the wrong magnetic order, or give one to a crystal that really has none."], "caution": "Some of these results are doubtful; see the notes after them.", "structure": {"cell": {"a": 5.892, "b": 6.247, "c": 9.224}, "sites": [["Ag", "4e", 0, 0.25, 0.6482], ["Mn", "4c", 0.25, 0.25, 0.25], ["Pd", "4a", 0, 0, 0], ["O", "8h", 0, 0.0461, 0.219], ["O", "8i", 0.2189, 0.25, 0.0096]], "relaxed_in": "r²SCAN+U (U = 1.7 eV on Mn)", "starting_structure": "a calculated one from the Alexandria database"}, "values": {"static_permittivity": 12.8, "electronic_permittivity": 7.5, "ionic_permittivity": 5.31, "refractive_index": 2.74, "principal_refractive_indices": [2.566, 2.654, 2.976], "birefringence": 0.41, "reflectance_below_the_gap": 0.216, "electronic_polarisability_Å3_per_formula_unit": 13.9, "static_permittivity_tensor": [[12.7, 0, 0], [0, 14.5, 0], [0, 0, 11.1]], "electronic_permittivity_tensor": [[7.04, 0, 0], [0, 8.86, 0], [0, 0, 6.58]], "born_charges_e": [{"site": "Ag", "mean": 1.02, "tensor": [[1.23, 0, 0], [0, 0.86, 0], [0, 0, 0.98]]}, {"site": "Mn", "mean": 3.41, "tensor": [[4.77, 0, 2.08], [0, 2.26, 0], [2.37, 0, 3.22]]}, {"site": "Pd", "mean": 2.72, "tensor": [[0.97, 0, 0], [0, 5.2, 1.66], [0, 0.71, 1.99]]}, {"site": "O1", "mean": -1.77, "tensor": [[-1.99, 0, 0], [0, -1.08, -0.66], [0, -1.02, -2.24]]}, {"site": "O2", "mean": -1.81, "tensor": [[-1.5, 0, -0.66], [0, -3.08, 0], [-0.22, 0, -0.86]]}], "infrared_active_frequencies_cm-1": [104, 106, 128, 133, 149, 215, 231, 279, 311, 371, 373, 421, 469, 475, 478, 482, 559, 573, 577, 593], "permittivity_that_each_adds": [0.04, 0.31, 0.03, 0.23, 0.12, 0.45, 0.71, 0.0, 0.03, 0.25, 0.02, 0.0, 0.29, 0.76, 1.15, 0.82, 0.02, 0.0, 0.07, 0.0], "other_optical_frequencies_cm-1": [82, 99, 103, 174, 256, 286, 298, 328, 394, 449, 451, 464, 465, 469, 475, 504, 511, 538, 576], "highest_polar_longitudinal_frequency_cm-1": 604}, "ground_state": {"method": "r²SCAN+U", "program": "dft", "energy_above_hull_meV_per_atom": 63, "magnetic_order": "antiferromagnetic"}, "notes_on_the_results": {"notes": ["Of the 5.31 that the ions add to the mean permittivity, 1.15 comes from the vibration at 478 cm⁻¹ (kinetic energy 76% O and 24% Pd), 0.82 from that at 482 cm⁻¹ (77% O and 18% Mn) and 0.76 from that at 475 cm⁻¹ (84% O and 15% Pd). The lowest vibration that adds 0.1 or more is at 106 cm⁻¹ (60% Ag, 29% Pd and 11% O), and adds 0.31. The polar vibrations' mean frequency, weighted by what each adds and taken over inverse squares, is 246 cm⁻¹.", "The lowest optical vibration's kinetic energy is 97% Ag, and the highest one's 96% O.", "Where the gap without exact exchange is narrow or closed, as it is here, HSE06's electronic permittivity can be far off.", "The structure's symmetry forbids piezoelectricity.", "For comparison, the crystal was relaxed again and calculated wholly in PBEsol, with a U of 3.9 eV on Mn. Its volume there is 0.9% smaller. Its gap on the k-mesh is then 0.37 eV. That gives a mean electronic permittivity of 12.10 and a static one of 16.6, with the lowest vibration at 79 cm⁻¹. That relaxation, and any run in PBEsol with phonons or Berry phases, count in this record's times, but not in its values."]}, "run_times": {"this_property": ["r²SCAN+U finite-difference Γ-point phonons with their ground state (14 atoms, 144 k-points, spin-polarised): 8.8 min on 16 vCPUs (AMD EPYC).", "r²SCAN+U single point with Berry-phase polarisation, 16 runs (14 atoms, 7×7×7 k-mesh, spin-polarised): 29 s to 1.9 min each on 16 vCPUs (Intel Xeon), summing to 17 min.", "HSE06 single point (14 atoms, 48 k-points, spin-polarised): 3.8 min on 16 vCPUs (Intel Xeon).", "HSE06 DFPT permittivity and Born charges with their ground state (14 atoms, 48 k-points, further k-points of its own for the field's response, spin-polarised): 10 min on 32 vCPUs (Intel Xeon).", "PBEsol+U single point, 4 runs (14 atoms, spin-polarised): from 10 s (32 k-points, light settings) to 18 s (72 k-points) on 4 vCPUs (AMD EPYC), summing to 54 s.", "PBEsol+U single point, 2 runs (14 atoms, spin-polarised): 12 s (256 k-points) and 15 s (240 k-points) on 16 vCPUs (AMD EPYC).", "PBEsol+U search for the lowest filling of the orbitals, 2 runs (14 atoms, 16 k-points, spin-polarised, light settings): 6 to 11 s each on 4 vCPUs (AMD EPYC).", "PBEsol+U relaxation (14 atoms, 5×5×5 k-mesh, spin-polarised, 6 steps): 15 s on 16 vCPUs (AMD EPYC).", "PBEsol+U single point with band energies, 3 runs (14 atoms, 240 k-points, spin-polarised): from 14 s (bands at 68 k-points) to 19 s (bands at 241 k-points) on 16 vCPUs (AMD EPYC), summing to 47 s.", "PBEsol+U DFPT Γ-point phonons, permittivity and Born charges with their ground state (14 atoms, 240 k-points, further k-points of its own for the field's response, spin-polarised): 5.0 min on 16 vCPUs (Intel Xeon).", "Together these used 15 vCPU-hours."]}}